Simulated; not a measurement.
{"formula": "YAgSeS", "space_group": "P2_1", "property": "refractive index and optical absorption", "method": {"name": "r²SCAN by independent particles, moved to HSE06's gap, without excitons, local fields, phonons or spin–orbit coupling", "program": "dft", "known_error": "In our tests on 54 crystals with direct gaps over 1.2 eV, it missed the refractive index measured below the gap by 3% on average, while Abbe numbers were about a quarter too high, and absorption near the edge was often only half the measured."}, "notes": ["The onsets share the error of HSE06's gap. In our tests on 80 compounds of Cu or Ag, HSE06 missed the measured gap by 0.35 eV on average, and was usually too narrow.", "The remaining notes are on the crystal's structure and ground state.", "r²SCAN puts Cu's and Ag's filled d levels too high, so such a compound's gap is typically 0.6 to 1.1 eV too narrow, and can close."], "caution": "Some of these results are doubtful; see the notes after them.", "structure": {"cell": {"a": 4.185, "b": 6.666, "c": 6.667, "beta": 91.06}, "sites": [["Ag", "2a", 0.0009, 0, 0.2519], ["Y", "2a", 0.2267, 0.4922, 0.2648], ["Se", "2a", 0.2782, 0.1967, 0.9499], ["S", "2a", 0.261, 0.7945, 0.5489]], "relaxed_in": "r²SCAN", "starting_structure": "a calculated one from the Open Quantum Materials Database"}, "values": {"refractive_index_at_long_wavelengths": 2.65, "electronic_permittivity": 7.05, "refractive_index_at_589_nm": 2.91, "refractive_index_at_589_nm_by_polarisation": {"nearly perpendicular to the bc plane": 2.86, "at 8° from c": 2.94, "along b": 2.94}, "birefringence_at_long_wavelengths": 0.088, "birefringence_at_589_nm": 0.08, "abbe_number": null, "onset_of_direct_absorption_at_1_per_μm_eV": 2.52, "onset_above_band_gap_eV": 0.58, "onset_of_direct_absorption_at_10_per_μm_eV": 3.11, "direct_absorption_at_589_nm_per_μm": 0.058, "efficiency_of_an_ideal_solar_cell_0.5_μm_thick_by_direct_absorption_percent": 9.5}, "ground_state": {"method": "r²SCAN", "program": "dft", "energy_above_hull_meV_per_atom": 20, "magnetic_order": "none"}, "notes_on_the_results": {"notes": ["Every transition is moved up by 0.51 eV, which makes the least direct gap 1.94 eV, as in HSE06. That is also its band gap.", "The transition across r²SCAN's least direct gap, at Γ, is weak: its Kane energy 2|p|²/m is 0.07 eV, as a mean over polarisations. The first transition at that point whose mean Kane energy is 1 eV or more lies 0.56 eV higher.", "Direct absorption that is under 1 per μm, but can still matter in a thick piece, begins at the least direct gap of 1.94 eV.", "Some polarisation reaches 1 per μm at 2.49 eV, and at 2.75 eV all of them do, a spread of 0.26 eV. The first polarisation lies nearly perpendicular to the bc plane and the last along b, 90° apart.", "Up to 9 eV, the mean ε₂, smoothed by 0.1 eV, has peaks of 7.2 at 3.4 eV, 10 at 4.2 eV and 7.3 at 7.6 eV.", "Light of 589 nm lies above the direct gap, so the index there is the real part of a complex one, which we haven't tested and which can change fast with the wavelength. The mean index rises by 0.2994 from 656 to 486 nm, for an Abbe number of 6.4, which doesn't count, since the crystal absorbs at or near those wavelengths.", "Sunlight (AM1.5G) offers 16.1 mA/cm² above the band gap of 1.94 eV, of which a film 500 nm thick on a mirror, with no reflection at its front, absorbs 6.4. With only the radiative loss of a perfect absorber with that gap, a film's efficiency would be 9.5%."]}, "run_times": {"this_property": ["HSE06 single point with band energies (8 atoms, 90 k-points, bands at 5 k-points): 38 s on 16 vCPUs (AMD EPYC).", "r²SCAN single point with independent-particle optics (8 atoms, 90 k-points, 45-point k-mesh for the optics, 97 bands, k·p interpolation between the k-points): 42 s on 4 vCPUs (AMD EPYC).", "r²SCAN single point with independent-particle optics (8 atoms, 90 k-points, 1 k-point for the optics, 23 empty bands): 23 s on 4 vCPUs (AMD EPYC).", "Together these used 14 vCPU-minutes."]}}